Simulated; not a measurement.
{"series": "SiClF2*, on the clean faces of conductors", "what_changes": "the face", "about": "These values are gathered from the members' own records, and the series may have further members that aren't given here. A pair of members is compared in the methods that have both. The methods disagree on it if two put it in opposite orders, each by more than any stated margin, and it's otherwise too close to tell if one is within that margin. Signs are counted likewise. A percentage is null where the mean size is within the margin. Agreement between methods doesn't show that they're right.", "quantities": [{"quantity": "the energy of 2 HF(g) + SiH4(g) + HCl(g) → SiClF2* + 3.5 H2(g), in eV", "methods_and_checks": ["Plane-wave PAW DFT. rev-vdW-DF2 made the structures and vibrations, from starts that learned potentials proposed, and r²SCAN+rVV10, optB88-vdW and RPBE are single points on those structures. optB88-vdW is close kin to rev-vdW-DF2, so their agreement shows little, and RPBE has no dispersion, so it binds large fragments too weakly. A star marks what is adsorbed. Each fragment is alone in its cell on a clean face, where a film that grows is crowded and rough. Energies are electronic, with no zero-point energy unless they say so. Against 9 binding energies of H, O and small molecules on Ru, Rh and Ir, derived from measurements, the mean absolute error was 0.33 eV (29% of the mean size) in rev-vdW-DF2, 0.49 (43%) in r²SCAN+rVV10, 0.33 (29%) in optB88-vdW and 0.29 (25%) in RPBE. In rev-vdW-DF2, all of them were too strong. RPBE's error is mostly that of NH₃ and two alkanes, which it binds too weakly or not at all. In rev-vdW-DF2, 7 differences between them of over 0.2 eV (0.61 on average) were 25% off, and 100% had the right sign. So rev-vdW-DF2 missed our pass mark (0.2 eV and 25%, with differences under 50% off and 85% right in sign). Trends between faces are barely tested. No measured case had a halogen, a precursor or a large ligand, or was on Mo or a compound."], "members": [{"member": "C49-TiSi₂(021)", "rev-vdW-DF2": -4.03, "r²SCAN+rVV10": -4.33, "optB88-vdW": -4.2, "RPBE": -3.14}, {"member": "C54-TiSi₂(111)", "rev-vdW-DF2": -3.98, "r²SCAN+rVV10": -4.14, "optB88-vdW": -4.12, "RPBE": -3.01}, {"member": "C54-TiSi₂(131)", "rev-vdW-DF2": -5.07, "r²SCAN+rVV10": -5.41, "optB88-vdW": -5.17, "RPBE": -3.92}, {"member": "CoSi(100)", "rev-vdW-DF2": -4.6, "r²SCAN+rVV10": -4.88, "optB88-vdW": -4.73, "RPBE": -3.55}, {"member": "CoSi₂(110)", "rev-vdW-DF2": -4.23, "r²SCAN+rVV10": -4.5, "optB88-vdW": -4.36, "RPBE": -3.25}, {"member": "CoSi₂(111)", "rev-vdW-DF2": -4.29, "r²SCAN+rVV10": -4.64, "optB88-vdW": -4.41, "RPBE": -3.33}, {"member": "CsCl-type RuSi(110)", "rev-vdW-DF2": -4.67, "r²SCAN+rVV10": -4.97, "optB88-vdW": -4.78, "RPBE": -3.58}, {"member": "HfSi(210)", "rev-vdW-DF2": -4.71, "r²SCAN+rVV10": -4.89, "optB88-vdW": -4.87, "RPBE": -3.55}, {"member": "IrSi(011)", "note": "In DFT 1 of its 5 starts didn't stay whole, and the lowest of those became SiF2* + Cl*, so this minimum may be a high and short-lived one, whose energy is no guide to how strongly the face binds it.", "rev-vdW-DF2": -4.76, "r²SCAN+rVV10": -5.22, "optB88-vdW": -4.84, "RPBE": -3.71}, {"member": "MnP-type RhSi(011)", "note": "In DFT 4 of its 5 starts didn't stay whole, and the lowest of those became SiF2* + Cl*, so this minimum may be a high and short-lived one, whose energy is no guide to how strongly the face binds it.", "rev-vdW-DF2": -4.48, "r²SCAN+rVV10": -4.81, "optB88-vdW": -4.59, "RPBE": -3.4}, {"member": "Mo₃Si(110)", "rev-vdW-DF2": -4.47, "r²SCAN+rVV10": -4.62, "optB88-vdW": -4.61, "RPBE": -3.43}, {"member": "Mo₅Si₃(110)", "rev-vdW-DF2": -4.3, "r²SCAN+rVV10": -4.51, "optB88-vdW": -4.44, "RPBE": -3.18}, {"member": "NbSi₂(10-12)", "rev-vdW-DF2": -4.07, "r²SCAN+rVV10": -4.21, "optB88-vdW": -4.18, "RPBE": -2.98}, {"member": "NiSi(010)", "rev-vdW-DF2": -4.18, "r²SCAN+rVV10": -4.55, "optB88-vdW": -4.34, "RPBE": -3.18}, {"member": "NiSi(111)", "rev-vdW-DF2": -4.28, "r²SCAN+rVV10": -4.59, "optB88-vdW": -4.47, "RPBE": -3.44}, {"member": "NiSi₂(111)", "rev-vdW-DF2": -4.01, "r²SCAN+rVV10": -4.31, "optB88-vdW": -4.21, "RPBE": -3.19}, {"member": "PtSi(011)", "rev-vdW-DF2": -4.25, "r²SCAN+rVV10": -4.61, "optB88-vdW": -4.42, "RPBE": -3.49}, {"member": "TaSi₂(10-12)", "rev-vdW-DF2": -4.05, "r²SCAN+rVV10": -4.26, "optB88-vdW": -4.19, "RPBE": -3.11}, {"member": "Ti₅Si₃(0001)", "note": "It has no spin in r²SCAN+rVV10, which would make the slab a stronger magnet. Its energy includes rev-vdW-DF2's change with spin less the clean slab's, of -0.01 eV. It had the program's warning on its electronic state: unconfirmed state.", "rev-vdW-DF2": -5.32, "r²SCAN+rVV10": -5.61, "optB88-vdW": -5.42, "RPBE": -4.13}, {"member": "ZrSi₂(021)", "rev-vdW-DF2": -4.29, "r²SCAN+rVV10": -4.58, "optB88-vdW": -4.44, "RPBE": -3.3}, {"member": "hexagonal MoSi₂(10-11)", "note": "In DFT 1 of its 5 starts didn't stay whole, and the lowest of those became SiF2* + Cl*, so this minimum may be a high and short-lived one, whose energy is no guide to how strongly the face binds it.", "rev-vdW-DF2": -4.01, "r²SCAN+rVV10": -4.24, "optB88-vdW": -4.13, "RPBE": -2.94}, {"member": "tetragonal MoSi₂(110)", "rev-vdW-DF2": -4.7, "r²SCAN+rVV10": -4.85, "optB88-vdW": -4.82, "RPBE": -3.59}, {"member": "tetragonal MoSi₂(112)", "note": "In DFT 1 of its 5 starts didn't stay whole, and the lowest of those became SiF2* + Cl*, so this minimum may be a high and short-lived one, whose energy is no guide to how strongly the face binds it.", "rev-vdW-DF2": -4.22, "r²SCAN+rVV10": -4.49, "optB88-vdW": -4.41, "RPBE": -3.48}, {"member": "tetragonal WSi₂(112)", "rev-vdW-DF2": -4.26, "r²SCAN+rVV10": -4.54, "optB88-vdW": -4.44, "RPBE": -3.51}, {"member": "δ-Ni₂Si(100)", "rev-vdW-DF2": -4.72, "r²SCAN+rVV10": -5.06, "optB88-vdW": -4.85, "RPBE": -3.73}], "agreement": {"margin": 0.05, "all methods but RPBE": {"on_each_member's_sign": {"agree": 25, "disagree": 0}, "on_each_pair's_order": {"agree": 237, "disagree": 3, "too_close_to_tell": 60}}, "all methods": {"on_each_member's_sign": {"agree": 25, "disagree": 0}, "on_each_pair's_order": {"agree": 222, "disagree": 14, "too_close_to_tell": 64}}, "r²SCAN+rVV10 against rev-vdW-DF2": {"on_each_member's_sign": {"agree": 25, "disagree": 0}, "on_each_pair's_order": {"agree": 242, "disagree": 1, "too_close_to_tell": 57}, "mean_difference": -0.275, "mean_absolute_difference_as_percent_of_the_mean_size": 6.2, "mean_absolute_difference_in_changes_between_members_as_percent_of_their_mean_size": 23.6}, "optB88-vdW against rev-vdW-DF2": {"on_each_member's_sign": {"agree": 25, "disagree": 0}, "on_each_pair's_order": {"agree": 249, "disagree": 0, "too_close_to_tell": 51}, "mean_difference": -0.14, "mean_absolute_difference_as_percent_of_the_mean_size": 3.2, "mean_absolute_difference_in_changes_between_members_as_percent_of_their_mean_size": 9.5}, "RPBE against rev-vdW-DF2": {"on_each_member's_sign": {"agree": 25, "disagree": 0}, "on_each_pair's_order": {"agree": 230, "disagree": 10, "too_close_to_tell": 60}, "mean_difference": 0.993, "mean_absolute_difference_as_percent_of_the_mean_size": 22.6, "mean_absolute_difference_in_changes_between_members_as_percent_of_their_mean_size": 38.7}}}]}